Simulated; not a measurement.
{"formula": "MnCrS4", "space_group": "P2/m", "property": "optical response and colour of a metal", "method": {"name": "r²SCAN+rVV10", "program": "dft", "known_error": "In our tests on 21 metals, its reflectance near 633 nm missed the measured one by 4 percentage points in the median, but by 19 to 28 in copper, TiN and AuAl₂, and in an earlier test by 38 in VN."}, "notes": ["The spectrum is that of independent particles, without local fields or spin–orbit coupling. The free electrons' damping isn't calculated, but taken as 0.1 eV. The transitions between bands are smeared by 0.1 eV, and their lifetimes, which would smooth peaks and dips, are left out.", "A reflectance is a flat surface's at normal incidence, and the colour is that of its mirror reflection in daylight. They and ε are means over polarisations. The film is free-standing and has that mean ε, and the sunlight is AM1.5G. The sphere is far smaller than the wavelength, and a value for a range is a mean over photon energy.", "These are the figures of the magnetic order that is given, and can change much with that order. The plasma energy and colour can be far off if the moments are false. Local fields would change ε most for light polarised perpendicular to its layers.", "The lowest plasmon is taken as the first energy at which ε₁ rises through zero with an ε₂ under 2, or under 5 if that zero is sharp. The strongest peak of energy loss can lie far higher.", "The remaining notes are on the crystal's structure and ground state.", "Without a U, r²SCAN+rVV10 can turn an insulating sulfide or selenide with moments into a metal, as r²SCAN did GaV₄S₈ in our tests, though most such metals had no gap in HSE06 either.", "r²SCAN+rVV10 can give a metal moments that are too large, or that the real one lacks, and can choose the wrong order."], "structure": {"cell": {"a": 5.788, "b": 3.341, "c": 5.942, "beta": 108.53}, "sites": [["Mn", "1a", 0, 0, 0], ["Cr", "1e", 0.5, 0.5, 0], ["S", "2m", 0.2527, 0, 0.7619], ["S", "2n", 0.2402, 0.5, 0.2363]], "relaxed_in": "r²SCAN+rVV10", "starting_structure": "a calculated one from the Alexandria database"}, "values": {"unscreened_plasma_energy_of_free_electrons_eV": 2.21, "least_unscreened_plasma_energy_over_polarisations_eV": 1.64, "polarisation_of_plasmon_and_onset": "in the direction in which the crystal conducts best", "lowest_plasmon_eV": 6.87, "interband_onset_eV": null, "reflectance_percent": {"450 nm": 39, "550 nm": 34, "633 nm": 32, "650 nm": 32}, "permittivity_at_633_nm": {"ε1": 7.2, "ε2": 7.8}, "interband_ε2": {"0.5 eV": 20, "0.75 eV": 14, "1 eV": 11, "1.25 eV": 12, "1.5 eV": 7.7, "2 eV": 7.7, "3 eV": 11, "5 eV": 7.0}, "colour_CIELAB": {"L*": 65, "a*": 0, "b*": -6, "C*": 6}, "sunlight_absorbed_by_an_opaque_piece_percent": 63, "daylight_through_a_10_nm_film_percent": 44, "width_of_hyperbolic_range_eV": 0.0, "absorption_of_a_small_sphere_in_water_um2_per_um3": {"400 to 700 nm": 11, "700 to 1350 nm": 7.4}, "mean_interband_ε2_from_800_to_2500_nm": 12}, "ground_state": {"method": "r²SCAN+rVV10", "program": "dft", "energy_above_hull_meV_per_atom": 71, "magnetic_order": "ferromagnetic"}, "notes_on_the_results": {"notes": ["The free electrons' plasma energy is 2.21 eV (2.7 along b, 2.2 at 5° from a and 1.6 nearly perpendicular to the ab plane). The plasmon is given for light polarised in the direction in which the crystal conducts best. That polarisation's ε₁ first rises through zero at 0.74 eV, but with an ε₂ of 16 that is too damped to count as a plasmon. The lowest zero that is sharp, or has little loss, is the plasmon at 6.87 eV.", "Up to 8 eV, the mean ε₂ of the transitions between bands has a local peak of 12 at 2.8 eV. For light polarised in the direction in which the crystal conducts best, the ε₂ of the transitions between bands is already over 1 at 0.3 eV, the lowest energy that is looked at, so no onset is given. A clear window, in which it stays under 1 just above the plasmon, is looked for only where the plasmon lies under 5 eV.", "At 633 nm, by axis, ε is 6.5 + 5.9i at 49° from c, 7.4 + 8.6i along b and 7.6 + 8.8i at 30° from a. Depending on the polarisation, the reflectance runs from 23 to 38%, a contrast of 15 points.", "The absorption of a small sphere of it in water has no strong, clear peak between 0.5 and 5 eV, but rises to 65 μm² per μm³ by 5 eV. The sphere's plasmon needs ε₁ near −3.5 and a small ε₂.", "From 3.76 eV to 6.86 eV, ε₁ is negative for one polarisation and positive for another, and that is the widest of several such stretches. But to count as hyperbolic it has to be larger in size than ε₂ in both, and no such range is 0.05 eV wide. Within that stretch it comes nearest at 4.92 eV, where ε is −1.9 + 8.0i along a and 1.8 + 7.4i perpendicular to the ab plane."]}, "run_times": {"this_property": ["r²SCAN+rVV10 single point with independent-particle optics (6 atoms, 896 k-points, 448-point k-mesh for the optics, 73 bands, k·p interpolation between the k-points, spin-polarised): 49 s on 16 vCPUs (AMD EPYC)."]}}